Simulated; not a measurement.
{"formula": "Li4Ba", "space_group": "P6_3/mmc", "property": "phonon-limited electrical resistivity", "method": {"name": "Harmonic phonons and their coupling to the electrons by linear response in r²SCAN, without spin–orbit coupling, and then the Boltzmann equation, whose result our own script scales to the converged plasma energy", "program": "dft", "known_error": "In our tests it gave 0.35 to 1.6 times the measured resistivities of 37 compounds, and typically 0.85 times."}, "notes": ["The mesh of phonons stands for a supercell 18 Å wide. The electrons' smearing of 0.4 eV, with which the phonons were calculated, can hide a weak charge-density wave. For the sums over the Fermi surface, the phonons and their coupling were interpolated onto a much denser mesh.", "The resistivity that is given without an axis is the inverse of the conductivity's mean over directions, the mean free path is a mean too, and the plasma energy a root mean square.", "In our tests on 20 superconductors, λ in r²SCAN was typically 1.5 times the value inferred from experiment."], "values": {"resistivity_300K_microohm_cm": 50, "resistivity_by_axis_300K_microohm_cm": {"a": 59, "c": 38}, "resistivity_rise_300K_percent_per_K": 0.36, "resistivity_77K_microohm_cm": 8.2, "resistivity_of_8nm_wire_along_best_of_three_axes_300K_microohm_cm": 51, "current_weighted_mean_free_path_300K_nm": 6.0, "drude_lifetime_300K_fs": 14, "electronic_thermal_conductivity_by_wiedemann_franz_300K_W_per_m_K": 15, "plasma_energy_eV": 2.7, "plasma_energy_by_axis_eV": {"a": 2.4, "c": 3.2}, "root_mean_square_fermi_speed_1e6_m_per_s": 0.38, "states_of_both_spins_at_fermi_level_per_eV_per_atom": 0.59, "electron_phonon_coupling_lambda": 0.31, "transport_electron_phonon_coupling": 0.32, "phonon_energy_below_which_half_of_the_transport_coupling_lies_meV": 17, "phonon_energy_below_which_half_of_the_resistivity_at_77K_lies_meV": 6.5}, "structure": {"cell": {"a": 10.892, "c": 8.993}, "sites": [["Li", "2a", 0, 0, 0], ["Li", "4f", "1/3", "2/3", 0.0858], ["Li", "6h", 0.9008, 0.8016, 0.25], ["Li", "12k", 0.163, 0.326, 0.0664], ["Ba", "6h", 0.5277, 0.0554, 0.25]], "relaxed_in": "r²SCAN", "starting_structure": "a measured one from the Crystallography Open Database"}, "ground_state": {"method": "r²SCAN", "program": "dft", "energy_above_hull_meV_per_atom": 0, "magnetic_order": "none"}, "notes_on_the_results": {"notes": ["In μΩ cm, the resistivity is 1207 times the transport coupling, λ_tr, over the square of the plasma energy in eV, times 0.95 for how fully 300 K excites the phonons, and times 0.99 for the rest: the current favours the states that scatter least, and the bands change within kT of the Fermi level. The rise with temperature and the value at 77 K are by Ziman's formula, which at 77 K lay 10 to 80% above the full Boltzmann equation in our tests.", "The wire is a square one along c, the best of three directions at right angles, whose walls scatter every electron diffusely. Wires in other directions may differ: in our two tests on cubic metals, they gave up to 7% more in NiAl, and about twice as much in ReO₃.", "The mean free path isn't scaled to the converged plasma energy, and its convergence with the mesh for the Fermi surface wasn't checked. With an eighth of the points on the mesh for the Fermi surface, the resistivity comes out within 1%, and changes by up to 2% along single directions, and the wire's differs by 2%. The full mesh's density of states is within 3% of the converged one. The phonons' own mesh wasn't refined."]}, "run_times": {"this_property": ["r²SCAN single point (30 atoms, 3×3×3 k-mesh): 14 s on 4 vCPUs (AMD EPYC).", "r²SCAN relaxation, 2 runs (30 atoms, 4 steps): 19 s (80 k-points) and 21 s (150 k-points) on 16 vCPUs (AMD EPYC).", "r²SCAN DFPT electron–phonon coupling with its ground state, Boltzmann resistivity and Eliashberg equations (30 atoms, 4×4×4 k-mesh, 2×2×2 q-mesh, 10×10×10 fine k- and q-mesh): 59 min on 60 vCPUs (Intel Xeon).", "Together these used 59 vCPU-hours."]}}